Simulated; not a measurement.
{"formula": "RbLuMnS3", "space_group": "Cmcm", "property": "magnetic ordering temperature, exchange couplings and magnons", "method": {"name": "r²SCAN linear response, with a classical Monte Carlo", "program": "The DFT code and UppASD 6.0.2", "known_error": "On insulators it came within a fifth of the measured ordering temperature for 10 of 16 in our first test, but within a quarter for only 3 of 11 in a second, where it gave 0.5 to 5 times the measured one."}, "notes": ["The spins are turned slightly, with all the electrons free to relax, and the energy is mapped on E = −Σ J e·e over pairs of unit vectors, so a positive J favours parallel spins.", "The magnons are from linear spin-wave theory without anisotropy.", "The response is on a k-mesh of 45 points, with 252 empty bands and a smearing of 0.05 eV.", "The Curie–Weiss temperature is much rougher than an ordering temperature, and can have the wrong sign where couplings compete.", "A coupling's neighbours are the number of such pairs that an atom of its first site has, on average.", "With the same couplings, quantum spins S would have mean-field and Curie–Weiss temperatures (S + 1)/S times as large as these classical ones.", "For Cr, Mn, Fe and Ni, r²SCAN's couplings are about 1.1 to 1.7 times too strong (judging by Alaei et al., arXiv:2504.15764). Classical spins order too low, which partly hides that in the temperature.", "The remaining notes are on the crystal's structure and ground state.", "Without a U, the gap in r²SCAN+rVV10 of a compound with moments on an open d shell can be several times too narrow.", "r²SCAN+rVV10 can choose the wrong magnetic order, or give one to a crystal that really has none."], "caution": "Some of these results are doubtful; see the notes after them.", "structure": {"cell": {"a": 3.937, "b": 14.542, "c": 10.392}, "sites": [["Rb", "4c", 0, 0.2614, 0.25], ["Lu", "4a", 0, 0, 0], ["Mn", "4c", 0, 0.5409, 0.25], ["S", "4c", 0, 0.9462, 0.25], ["S", "8f", 0, 0.3796, 0.5545]], "relaxed_in": "r²SCAN+rVV10", "starting_structure": "a calculated one from the Open Quantum Materials Database"}, "values": {"neel_temperature_K": 135, "mean_field_temperature_K": 330, "curie_weiss_temperature_K": -427, "model_keeps_the_order": true, "magnon_bandwidth_meV": 41, "fastest_magnon_speed_km_per_s": 24, "slowest_magnon_speed_km_per_s": 0.71, "mean_spins_with_what_they_induce_μB": {"Mn": 4.87}, "chief_couplings": [{"pair": "Mn–Mn", "distance_Å": 3.94, "neighbours": 2, "spins": "opposed", "J_meV": -31.3}, {"pair": "Mn–Mn", "distance_Å": 5.33, "neighbours": 2, "spins": "parallel", "J_meV": -6.4}, {"pair": "Mn–Mn", "distance_Å": 6.63, "neighbours": 4, "spins": "opposed", "J_meV": -8.7}, {"pair": "Mn–Mn", "distance_Å": 8.24, "neighbours": 4, "spins": "half opposed", "J_meV": -0.22}]}, "ground_state": {"method": "r²SCAN+rVV10", "program": "dft", "energy_above_hull_meV_per_atom": 4, "magnetic_order": "antiferromagnetic"}, "notes_on_the_results": {"notes": ["In this calculation it is an insulator.", "All of one atom's couplings add up to: Mn +85.3 meV. In such a sum each counts as positive where it favours this order. The model fades them out between 7 and 14 Å, and each sum is of the faded ones, though the chief couplings are given whole. In the model, parallel spins lie 98 meV per spin above this order, with the structure held.", "In the model this order is stable against every small turn, so no spiral, canting or other order lies lower.", "In one direction its order has next to no stiffness, since its layers or chains are hardly coupled or since couplings cancel, and a lone layer or chain of such spins never quite orders. So the Monte Carlo's figure is only an estimate: the temperature at which the order spreads across the finite sample that was simulated, or across one of its layers. Whether and where the real crystal orders would depend on its anisotropy and on quantum fluctuations, which are left out."]}, "run_times": {"this_property": ["r²SCAN single point (24 atoms, 36 k-points, spin-polarised, light settings): 17 s on 16 vCPUs (Intel Xeon).", "r²SCAN single point with exchange couplings (24 atoms, 45 k-points, spin-polarised): 7.6 min on 16 vCPUs (Intel Xeon).", "UppASD, classical Heisenberg Monte Carlo temperature scan with the model's ground state and spin waves (4 spins and 164 couplings per cell, supercells of some thousands of spins): 40 s on 16 vCPUs (AMD EPYC).", "Together these used 2.3 vCPU-hours."]}}